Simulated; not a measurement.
{"conductor": "RuAl (CsCl type)", "boundary": "Σ35 (513)[11-2] symmetric tilt boundary", "disorientation_deg": 34.0, "series": ["The resistance of grain boundaries in RuAl (CsCl type): symmetric tilt about [11-2]", "The resistance of the Σ35 (513)[11-2] symmetric tilt boundary in cubic conductors"], "method": "Landauer transmission at zero bias between two semi-infinite perfect crystals, from plane-wave PAW DFT in our DFT code, in r²SCAN, PBEsol and LAK (the meta-GGA of Lebeda, Aschebrock and Kümmel), all on one structure. The junction's potential comes from a slab of 191 atoms, with about 15 Å or more of each crystal, k-points that span 38 Å or more, a Gaussian smearing of 0.1 eV and no search for lower electronic states. The program then solved that slab again with Fermi–Dirac occupations at 300 K, on k-points that it chose for an error of 1% in the resistance (256 inequivalent ones in r²SCAN, where the table of runs counts the first run's). Each crystal's potential comes from a bulk run of its own. The plane waves fade out smoothly around 450 eV in r²SCAN, 360 eV in PBEsol and 570 eV in LAK. The conductance per area, G, is averaged over the electrons' energies at 300 K, with the atoms at rest, and is summed over 409 inequivalent k-points in r²SCAN, which the program refined. With G₁ and G₂ the perfect crystals' ballistic conductances, the specific resistance is 1/G − (1/G₁ + 1/G₂)/2, a formula that takes the arriving electrons' directions to be randomised. 1 fΩ m² is 10⁻¹⁵ Ω m².", "structure_found_by": "The clean boundary is flat, ordered and at 0 K. 594 trials on interatomic potentials, ranked by the learned potential PET-MAD, proposed its forms, at the crystal's own composition. r²SCAN relaxed the best in a periodic bicrystal, whose boundaries are about 12 Å apart, and this is the lowest that ended soundly, or the simplest that ties with it. It was then set between two perfect crystals at r²SCAN's lattice, which were held at the offset of that bicrystal's grains, and r²SCAN relaxed the 19 Å between them again, in a slab with about 7 Å or more of each.", "tests": "On 15 ordered grain boundaries in 11 conductors, 25 Å of each crystal in the slab changed the resistance by at most 0.5%. Relaxing a region about 10 Å thicker around each of those boundaries changed its resistance by at most 2%. As a second code, SIESTA with TBtrans repeated 200 of our smaller ordered boundaries in PBEsol, on the same structures and by the same formula. Of those, 95 had a guest, and 183 were drawn at random. It gave no result on 2 more. Our DFT code's whole resistance differed from SIESTA's by a median 1.3%, and by at most 20%.", "lab_check": "We found no usable measurement of the resistance of a boundary or fault in such a compound. On elemental metals' clean boundaries this method missed its lab check, as in earlier studies, since real polycrystals resisted up to several times as much.", "results": {"r²SCAN": {"specific_resistance_fOhm_m2": 1.19, "conductance_per_fOhm_m2": 0.5172, "perfect_crystal's_ballistic_conductance_per_fOhm_m2": 1.35, "percent_of_channels_reflected": 61.8, "program's_estimate_of_the_k_sum's_error_in_the_conductance_percent": 0.8}, "PBEsol": {"specific_resistance_fOhm_m2": 1.12, "conductance_per_fOhm_m2": 0.5371, "perfect_crystal's_ballistic_conductance_per_fOhm_m2": 1.36, "percent_of_channels_reflected": 60.4, "program's_estimate_of_the_k_sum's_error_in_the_conductance_percent": 0.8}, "LAK": {"specific_resistance_fOhm_m2": 1.29, "conductance_per_fOhm_m2": 0.4933, "perfect_crystal's_ballistic_conductance_per_fOhm_m2": 1.35, "percent_of_channels_reflected": 63.5, "program's_estimate_of_the_k_sum's_error_in_the_conductance_percent": 0.8}}, "range_across_methods_as_percent_of_their_mean": 13.5, "resistivity_that_one_such_boundary_across_a_line_every_10_nm_would_add_uOhm_cm": {"r²SCAN": 11.9, "PBEsol": 11.2, "LAK": 12.9}, "copper_calculated_likewise": {"boundary": "Σ5 (210)[001] symmetric tilt boundary", "specific_resistance_fOhm_m2": {"r²SCAN": 0.142, "PBEsol": 0.14, "LAK": 0.146}, "this_boundary's_over_that": {"r²SCAN": 8.4, "PBEsol": 8.0, "LAK": 8.8}}, "the_boundary": {"about": "In r²SCAN, for the clean boundary in the periodic bicrystal. A bond joins unlike atoms within 3.23 Å. An atom is disturbed if its neighbours lie, as a root mean square, over a tenth of the shortest bond from their places in either grain.", "lattice_constants_A": [2.983, 2.983, 2.983], "energy_J_m2": 1.788, "excess_volume_A3_per_A2": 0.37, "repeat's_area_A2": 52.6, "the_boundary's_plane_is": "no mirror or glide plane", "disturbed_atoms_per_nm2": 38.0, "net_bonds_missing_per_nm2": 13.3, "shortest_distances_A": {"bicrystal": {"Al–Al": 2.62, "Al–Ru": 2.35, "Ru–Ru": 2.29}, "bulk": {"Al–Al": 2.98, "Al–Ru": 2.58, "Ru–Ru": 2.98}}}, "its_electrons": {"method": "r²SCAN", "percent_reflected_at_0.15_eV_below_the_Fermi_level_at_it_and_0.15_eV_above": [60, 62, 63], "least_and_most_Bader_charge_e": {"between_the_crystals": {"Al": [1.73, 2.13], "Ru": [-2.52, -1.23]}, "in_the_lower_crystal": {"Ru": -2.12, "Al": 2.12}}}, "structure": {"repeat_in_the_plane_A": [[7.3069, 0.0, 0.0], [-1.2178, 7.2047, 0.0]], "lower_crystal": {"fills_the_heights_below_A": 3.3, "vectors_A": [[7.3069, 0.0, 0.0], [-1.2178, 7.2047, 0.0], [1.2178, 2.676, 0.5042]], "atoms_A": [["Ru", 5.549, 5.693, 6.2], ["Al", 5.549, 6.928, 8.469]]}, "atoms_between_A": [["Al", 4.33, 1.783, 3.431], ["Ru", 4.331, 6.727, 3.674], ["Al", 5.547, 4.46, 3.942], ["Ru", 6.766, 2.192, 4.18], ["Al", -0.535, 7.133, 4.446], ["Ru", 0.684, 4.865, 4.684], ["Al", 1.896, 2.579, 4.915], ["Ru", 3.124, 0.341, 5.202], ["Al", 3.126, 5.289, 5.444], ["Ru", 4.33, 3.013, 5.704], ["Al", 5.563, 0.758, 5.952], ["Ru", 5.552, 5.694, 6.217], ["Al", -0.548, 3.42, 6.441], ["Ru", 0.691, 1.157, 6.732], ["Al", 0.681, 6.108, 6.946], ["Ru", 1.898, 3.795, 7.142], ["Al", 3.125, 1.589, 7.51], ["Ru", 3.128, 6.539, 7.713], ["Al", 4.311, 4.267, 7.988], ["Ru", 5.561, 2.002, 8.233], ["Al", 5.524, 6.927, 8.512], ["Ru", -0.582, 4.667, 8.702], ["Al", 0.665, 2.4, 8.994], ["Al", 1.849, 5.023, 9.216], ["Ru", 1.905, 0.135, 9.265], ["Ru", 3.092, 2.888, 9.795], ["Al", 4.327, 0.687, 9.976], ["Al", 5.526, 3.249, 10.452], ["Ru", 4.166, 5.541, 10.465], ["Ru", 6.735, 0.953, 10.825], ["Al", -0.547, 5.925, 10.89], ["Ru", 0.806, 3.774, 11.232], ["Al", 1.974, 1.357, 11.422], ["Ru", 1.996, 6.031, 11.478], ["Ru", 5.472, 4.714, 12.632], ["Al", 6.665, 2.493, 12.686], ["Ru", 4.166, 2.081, 12.77], ["Al", 4.222, 7.028, 12.802], ["Al", 2.973, 4.294, 13.259], ["Ru", 1.697, 6.758, 13.633], ["Al", 1.754, 1.818, 14.027], ["Ru", 0.553, 4.085, 14.108], ["Al", -0.707, 6.236, 14.426], ["Ru", 6.608, 1.26, 14.684], ["Al", 5.399, 3.544, 14.921], ["Ru", 4.162, 5.826, 15.047], ["Al", 4.188, 0.929, 15.371], ["Ru", 2.998, 3.184, 15.619], ["Al", 1.758, 5.426, 15.918], ["Ru", 1.745, 0.48, 16.15], ["Al", 0.552, 2.773, 16.389], ["Ru", -0.681, 5.002, 16.666], ["Al", 6.615, 0.027, 16.92], ["Ru", 5.424, 2.323, 17.159], ["Al", 4.2, 4.61, 17.39], ["Ru", 2.977, 6.865, 17.648], ["Al", 2.985, 1.922, 17.898], ["Ru", 1.771, 4.177, 18.159], ["Al", 0.546, 6.443, 18.417], ["Ru", 0.547, 1.506, 18.665], ["Al", 6.64, 3.769, 18.92], ["Ru", 5.414, 6.031, 19.182], ["Al", 5.413, 1.092, 19.425], ["Ru", 4.202, 3.363, 19.67], ["Al", 2.974, 5.629, 19.922], ["Ru", 2.975, 0.688, 20.18], ["Al", 1.762, 2.952, 20.43], ["Ru", 0.539, 5.215, 20.686], ["Al", 0.54, 0.278, 20.936], ["Ru", 6.629, 2.541, 21.189], ["Al", 5.408, 4.803, 21.444], ["Ru", 4.188, 7.073, 21.699]], "upper_crystal": {"fills_the_heights_above_A": 21.818, "vectors_A": [[-7.3069, 0.0, 0.0], [1.2178, -7.2047, 0.0], [-1.2178, -2.676, 0.5042]], "atoms_A": [["Ru", 0.54, 1.511, 18.667], ["Al", 0.54, 0.276, 20.936]]}}, "run_times": ["r²SCAN relaxation between two leads, in our DFT code (128 atoms): 18 s on one H200.", "r²SCAN transmission in our DFT code (191 atoms): 844 s on one H200.", "PBEsol transmission in our DFT code (191 atoms): 423 s on one H200.", "LAK transmission in our DFT code (191 atoms): 3,491 s on one H200."]}